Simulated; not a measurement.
{"formula": "ErCoGe", "space_group": "Pnma", "property": "orbital make-up of the electronic states", "method": {"name": "r²SCAN, with Löwdin's projections of the states", "program": "our DFT code", "known_error": "In our tests on 61 crystals, our DFT code and VASP agreed within 0.05 eV on a centre and 1 point on a share nine times in ten, but another choice of orbitals often changes a share by 10 to 60% of itself, and typically moves a centre by 0.1 eV, or by 0.3 for an early metal's d and 0.7 for a metal's p."}, "notes": ["Our DFT code projects the states on free atoms' orbitals, made orthogonal by Löwdin's method, and our own script averages over energy, so counts and shares are approximate.", "A shell's centre is the mean energy of the middle 80% of its filled states, over all its element's atoms, and its marks are the means around their 10% and 90% points. Its count includes its share of the bonds, so a formally empty shell has one too.", "Energies are from the Fermi level, and states are counted down to −12 eV, or −17 for Er 5d, Ge 4s and Ge 4p. A shell may have gaps between its marks, so its centre is a mean and needn't be a level. Weight in a distant band can pull a mark far out, and the centre too.", "Densities of states are of both spins, and are converged to about 5%, except beside narrow peaks and in dips. Those at the Fermi level are averaged over about 0.1 eV, so beside a steep edge they take in its tail.", "The rest of the states lies in shells that aren't named, such as most elements' outer s, or in no orbital, as between the atoms. Most metals' empty p shells aren't projected on, so their neighbours' counts and shares take in part of that weight.", "The d shell of Er is wide enough to take in part of the neighbours' states, so its weight in the filled states and at the Fermi level can be too high.", "The remaining notes are on the crystal's structure and ground state.", "Er is calculated as trivalent, with its 4f electrons held in the core, so their moment and levels are left out. Its PAW file is pslibrary's, regenerated with an added f projector that was set by agreement with VASP.", "r²SCAN can give a metal moments that are too large, or that the real one lacks, and can choose the wrong order."], "caution": "The crystal's structure or ground state is in some doubt; see the notes after the results.", "structure": {"cell": {"a": 6.873, "b": 4.207, "c": 7.137}, "sites": [["Er", "4c", 0.0137, 0.25, 0.2021], ["Co", "4c", 0.345, 0.25, 0.9372], ["Ge", "4c", 0.2055, 0.25, 0.6025]], "relaxed_in": "r²SCAN", "starting_structure": "a calculated one from the Materials Project"}, "values": {"filled_shells": {"Er 5d": {"electrons_per_atom": 2.3, "centre_eV": -2.63, "lower_mark_eV": -7.7, "upper_mark_eV": -0.5}, "Co 3d": {"electrons_per_atom": 7.8, "centre_eV": -1.97, "lower_mark_eV": -3.5, "upper_mark_eV": -0.7}, "Ge 4s": {"electrons_per_atom": 1.3, "centre_eV": -9.17, "lower_mark_eV": -10.1, "upper_mark_eV": -6.2}, "Ge 4p": {"electrons_per_atom": 3.2, "centre_eV": -3.07, "lower_mark_eV": -4.9, "upper_mark_eV": -0.9}}, "states_at_the_fermi_level_per_eV_per_atom": 0.39, "mean_states_per_eV_per_atom_in_ranges_from_the_fermi_level": {"−1.5 to 0 eV": 0.97, "−0.3 to 0 eV": 0.39, "0 to 0.3 eV": 0.49, "0 to 1.5 eV": 0.53}, "shares_at_the_fermi_level_percent": {"Co 3d": 47, "Er 5d": 28, "Ge 4p": 17, "Ge 4s": 1, "the rest": 6}, "states_at_the_fermi_level_per_eV_per_atom_of_its_element": {"Er 5d": 0.33, "Co 3d": 0.55, "Ge 4s": 0.015, "Ge 4p": 0.2}}, "ground_state": {"method": "r²SCAN", "program": "our DFT code", "energy_above_hull_meV_per_atom": 0, "magnetic_order_without_4f_moments": "antiferromagnetic"}, "notes_on_the_results": {"notes": ["Within 1.5 eV of the Fermi level the density of states, per eV and atom and averaged over about 0.1 eV, is highest (1.52) at the lower end of that range. Within 1.5 eV of the Fermi level it is lowest (0.34) at −0.10 eV.", "The remaining notes are on the crystal's structure and ground state.", "In its magnetic order, a distortion strains the crystal by up to 0.4% and shifts atoms by up to 0.01 Å, which is averaged out in the structure that is given."]}, "run_times": {"this_property": ["Our DFT code, r²SCAN single point with density of states (24 atoms, 5×5×5 k-mesh, 720-point k-mesh for the density of states, spin-polarised): 5.2 min on 16 vCPUs (AMD EPYC)."]}}